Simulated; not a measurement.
{"formula": "Cd5TeS4", "space_group": "I-4m2", "property": "spin–orbit splittings at the band edges", "method": {"name": "r²SCAN with spin–orbit coupling", "program": "dft", "known_error": "In our tests on 11 semiconductors with no atom heavier than tellurium, r²SCAN's split-off energies were typically 5% under the measured ones (in Carrier and Wei, arXiv:cond-mat/0403409), while its gaps are usually too narrow, and its spin splittings have had only one test against measurement (Sakano et al., arXiv:1205.3005)."}, "notes": ["The bands, and so the gap, were made self-consistent with spin–orbit coupling, with no atom moved.", "The remaining notes are on the crystal's structure and ground state.", "Without spin–orbit coupling, a narrow gap in r²SCAN+rVV10 of a compound of Sb, Te, Hg or Tl can be too wide as well as too narrow.", "With spin–orbit coupling a gap in r²SCAN+rVV10 is usually too narrow, so it needn't be nearer the real one than the gap without."], "caution": "The crystal's structure or ground state is in some doubt; see the notes after the results.", "structure": {"cell": {"a": 4.252, "c": 29.591}, "sites": [["Cd", "2a", 0, 0, 0], ["Cd", "4e", 0, 0, 0.1896], ["Cd", "4e", 0, 0, 0.4056], ["Te", "2c", 0, 0.5, 0.25], ["S", "4f", 0, 0.5, 0.0472], ["S", "4f", 0, 0.5, 0.6418]], "relaxed_in": "r²SCAN+rVV10", "starting_structure": "a calculated one from the Materials Project"}, "values": {"r²SCAN_gap_without_the_coupling_eV": 0.94, "r²SCAN_gap_with_the_coupling_eV": 0.79, "valence_top_at": "Γ", "conduction_bottom_at": "Γ", "valence_spin_splitting_meV": 0, "valence_spin_splitting_coefficient_α_eV_Å": 0.06, "conduction_spin_splitting_meV": 0, "conduction_spin_splitting_coefficient_α_eV_Å": "under 0.05"}, "measured": ["Measured on CdS0.8Te0.2 (alloy, wurtzite, P63mc): optical gap 2.0 eV (film, direct allowed transition, optical transmission).", "Measured on CdS0.8Te0.2 (alloy): optical gap 2.0 eV (film, direct allowed transition, Tauc plot)."], "ground_state": {"method": "r²SCAN+rVV10", "program": "dft", "energy_above_hull_meV_per_atom": 23, "magnetic_order": "none"}, "notes_on_the_results": {"notes": ["Without the coupling, neither edge is a threefold level that lies clear of the other bands, so no split-off energy is given.", "Spins at the valence edge: the band's two branches lie within 1 meV of each other. Near Γ they part by 2αk, with a linear coefficient α of 0.06 eV Å across [0 0 1] and next to nothing along it. The two branches carry next to no spin.", "Spins at the conduction edge: the band's two branches lie within 1 meV of each other. Near Γ they have no splitting that is linear in k, or one with a coefficient under 0.05 eV Å.", "The remaining notes are on the crystal's structure and ground state.", "Learned potentials relaxed some other structures of this formula and put them higher, and DFT didn't calculate them, so one may still be lower."]}, "run_times": {"this_property": ["r²SCAN single point, 2 runs (10 atoms): 8 s (49 k-points) and 10 s (144 k-points) on 4 vCPUs (AMD EPYC).", "r²SCAN single point with band energies, 2 runs (10 atoms, 100 k-points): 12 s (bands at 16 k-points) and 28 s (bands at 75 k-points) on 4 vCPUs (AMD EPYC).", "r²SCAN+SOC single point with band energies (10 atoms, 81 k-points, with a search for the band edges over many further k-points): 88 s on 16 vCPUs (AMD EPYC).", "Together these used 27 vCPU-minutes."]}}